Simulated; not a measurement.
{"property": "hyperfine couplings of a paramagnetic defect, as ESR and ENDOR would see them", "host": "hafnon, HfSiO₄", "formula": "HfSiO4", "defect": "Al on a site of Si next to a vacancy of O", "symbol": "Al_Si–v_O", "charge": 0, "spin_S": "1/2", "method": "Every coupling is calculated by DFT, and not measured, in the plane-wave PAW program VASP 6.6.1 (a patched build), with the tensors as in Szász, Hornos, Marsman and Gali (Phys. Rev. B 88, 075202). Each is under its method's name: the screened hybrid HSE06; DD-PBE0, an unscreened hybrid with a share of 1/ε∞ = 0.269 of exact exchange (with ε∞ from r²SCAN in our DFT code); the meta-GGA r²SCAN; or the GGA PBEsol. With less exact exchange a trapped carrier tends to spread further. The cell has 180 sites, on r²SCAN's lattice from our DFT code, with the Γ point alone, a cutoff of 400 eV and the PAW files Al_GW, Hf_sv, O and Si_GW. The starting structure and the spin came from an earlier search over sites, shapes and spins, in r²SCAN and HSE06 in our DFT code. HSE06 relaxed it at that spin, aiming at forces under 0.05 eV/Å. Each method was then made self-consistent at that one structure and spin, from HSE06's orbitals. The contact term includes VASP's perturbative term for the core's polarisation at O, which VASP finds with a GGA's potential in every method. It leaves out the frozen core's polarisation at Al, Hf and Si. No quadrupole coupling is given for Hf, as the field gradient there depends too much on the PAW file or on spin–orbit coupling. The calculation is scalar-relativistic, with no spin–orbit coupling, and so has no g shift and no orbital term. It has no vibrations either. Nuclear spins, moments and abundances are from EasySpin's table, after Stone (IAEA INDC(NDS)-0658 and 0650).", "lab_check": "For nuclei other than transition-metal guests' own, the method passed its check against 73 measured couplings of 45 centres: HSE06's median error in a coupling's size was 7%, with 65 within 30%. DD-PBE0's was 7%, r²SCAN's 10% and PBEsol's 19%. HSE06's median error in 16 measured quadrupole couplings' sizes was 8%, and 58 of 71 centres had the point group of their source's model. Signs weren't checked, and many of the measured values were read from abstracts or from others' tables. Another 8 measured centres have no finished calculation.", "known_error": "In tests in HSE06 on a few centres, the largest coupling of the atom with the most spin changed by up to 7% in a cell twice as large (5 centres, in SiC, AlN, Si₃N₄ and HfO₂), by up to 3% with a higher cutoff and finer grids (9 centres), and by under 1% when relaxed further (10). In the first two of those tests, weaker couplings changed by up to 11% and 6%. All of those were at the Γ point. For five more centres in smaller cells of InGaZnO₄, In₂O₃ and ZnO, three of them at a mean-value point, the higher cutoff and finer grids changed none by over 4%. In narrower gaps the spin reaches further, and the errors are larger: for Se⁺ in Si, in PBEsol, 512 sites on a mesh changed the nearest Si's coupling by about 20%, and a weaker one by over a factor of two. Each PAW file was tested on a few small radicals or free ions, against all-electron X2C in PySCF in the same functional, with the coupling's operator by our own code. Each isotope below has VASP's error in a for the worst test with s-like spin, and for the worst with pure p or d spin, whose a comes from polarisation alone, where there was such a test. Those errors are percentages of the all-electron HSE06 value, and a positive one lies on the side away from zero. With p or d spin, much of r²SCAN's and PBEsol's difference from HSE06 in a is this error in the core's treatment, so b and the atoms' spins compare the functionals more fairly. The field gradients weren't tested in that way. Quadrupole couplings of B, Zn, Ga, Ge and In may be somewhat off. Searching 61 defects again, with three times the random moves, found a lower state at 7 of their 183 stable charges (4%).", "definitions": "Couplings are for H = S·A·I, with the state's whole spin S, and include the sign of the isotope's magnetic moment. The isotropic part a is the contact term. The axial part b is half of the dipolar principal value of largest size, so an axial tensor has a + 2b along its axis and a − b across it. At g = 2, 28.0 MHz splits a line by 1 mT. Vzz is the electric field gradient's principal value of largest size, and η is |Vxx − Vyy|/|Vzz|. In the methods other than HSE06, b and Vzz are from the principal values whose axes lie nearest to HSE06's. An atom's spin is the net spin, in electrons, of all the space that is nearer to it than to any other atom, so a vacancy's is shared among its neighbours. The parts by angular momentum are those within its PAW sphere, which misses much of a diffuse orbital and can take in some of a neighbour's. Places are in Å from the defect's middle. They and the axes are in the Cartesian frame of the primitive cell below. A small v is a vacancy.", "notes": ["The quadrupole coupling of Al may be somewhat too small, through its PAW file."], "structure_in_HSE06": {"in_words": "One Al lies on a 4-fold site of Si, with 3 O at 1.72 Å. A 3-fold site of O is empty, 1.58 Å from the Al.", "atoms_as_element_x_y_z_spin": ["Al 0.00 -0.59 -0.53 0.41", "O 1.26 -0.59 -1.70 0.02", "O -1.26 -0.59 -1.70 0.02", "O 0.00 -1.80 0.69 0.06", "Hf 0.00 2.74 0.95 0.16", "O 0.00 1.42 2.76 0.05", "Hf 0.00 -0.72 2.52 0.09", "O -1.20 2.62 -0.93 0.03", "O 1.20 2.62 -0.93 0.03", "O 2.06 -0.59 2.03 0.03", "O -2.06 -0.59 2.03 0.03"]}, "spin_on_all_atoms_by_element": {"HSE06": {"Al": 0.41, "Hf": 0.27, "O": 0.31, "Si": 0.01}, "DD-PBE0": {"Al": 0.41, "Hf": 0.27, "O": 0.31, "Si": 0.01}, "r²SCAN": {"Al": 0.41, "Hf": 0.27, "O": 0.32, "Si": 0.01}, "PBEsol": {"Al": 0.39, "Hf": 0.28, "O": 0.33, "Si": 0.01}}, "isotopes": {"²⁷Al": {"I": "5/2", "γ/2π_MHz/T": 11.103, "Q_barn": 0.1466, "natural_abundance_percent": 100.0, "tests_on_radicals": {"with s-like spin": {"all_electron_a_in_HSE06_MHz": 640, "VASP's_error_percent": {"HSE06": -1, "r²SCAN": -5, "PBEsol": 0}}, "with pure p spin": {"all_electron_a_in_HSE06_MHz": -118, "VASP's_error_percent": {"HSE06": 4, "r²SCAN": 11, "PBEsol": -4}}, "VASP's_error_in_b_in_HSE06_percent": 0}}, "¹⁷⁷Hf": {"I": "7/2", "γ/2π_MHz/T": 1.728, "Q_barn": 3.37, "natural_abundance_percent": 18.6, "tests_on_radicals": {"with pure d spin": "none", "with s-like spin": {"all_electron_a_in_HSE06_MHz": 511, "VASP's_error_percent": {"HSE06": 10, "r²SCAN": 10, "PBEsol": 12}}, "VASP's_error_in_b_in_HSE06_percent": -7}}, "¹⁷O": {"I": "5/2", "γ/2π_MHz/T": -5.774, "Q_barn": -0.0256, "natural_abundance_percent": 0.038, "tests_on_radicals": {"with s-like spin": {"all_electron_a_in_HSE06_MHz": -275, "VASP's_error_percent": {"HSE06": 3, "r²SCAN": 15, "PBEsol": 6}}, "with pure p spin": {"all_electron_a_in_HSE06_MHz": -58.8, "VASP's_error_percent": {"HSE06": 5, "r²SCAN": 69, "PBEsol": 19}}, "VASP's_error_in_b_in_HSE06_percent": 2}}, "²⁹Si": {"I": "1/2", "γ/2π_MHz/T": -8.465, "natural_abundance_percent": 4.6832, "tests_on_radicals": {"with s-like spin": {"all_electron_a_in_HSE06_MHz": -416, "VASP's_error_percent": {"HSE06": 1, "r²SCAN": -5, "PBEsol": 2}}, "with pure p spin": {"all_electron_a_in_HSE06_MHz": -145, "VASP's_error_percent": {"HSE06": 3, "r²SCAN": -15, "PBEsol": 8}}, "VASP's_error_in_b_in_HSE06_percent": -1}}}, "about_the_shells": "No symmetry was imposed on the runs. The approximate point group has those of the crystal's operations that keep the nearby atoms within 0.07 Å (0.2 Å in a flexible network, if its bonds match), and the main spins and their couplings within 15%, in HSE06 or on a mesh if one was run. Spins and tensors are averaged over it, since the supercell and its k-point often have less symmetry than the defect. Where they split like nuclei by more than that, the group found is too low. A shell is the nuclei of one element that lie about as far from the defect's middle and whose principal values match within about 5% of the largest, by symmetry or by chance. Its values are their mean, and its place, neighbours and axis are those of one of them. Only the defect's own atoms, those with the most spin and the most strongly coupled are given, and none that lies nearly as close to the defect's image in the next cell. The values are for one frozen structure, whose spin can be gathered on fewer atoms than ESR finds. A real centre that hops or tunnels between like distortions shows their average, and one on another of the host's sites may differ.", "approximate_point_group": "Cs", "shells": [{"nucleus": "²⁷Al", "count": 1, "role": "the defect's own and the one with the most spin in HSE06", "place_Å": "0.00 -0.59 -0.53", "neighbours": "3 O at 1.72 Å", "spin_on_each_atom": {"HSE06": 0.413, "DD-PBE0": 0.414, "r²SCAN": 0.409, "PBEsol": 0.388}, "spin_in_its_sphere_in_HSE06": {"s": 0.036, "p": 0.063, "d": 0.014}, "isotropic_a_MHz": {"HSE06": 320, "DD-PBE0": 320, "r²SCAN": 334, "PBEsol": 316}, "axial_b_MHz": {"HSE06": 26.7, "DD-PBE0": 26.7, "r²SCAN": 26.5, "PBEsol": 25.2}, "principal_values_in_HSE06_MHz": [374, 294, 293], "axis_of_b_in_HSE06": "0.00 0.83 0.56", "quadrupole_coupling_eQVzz/h_MHz": {"HSE06": 13.4, "DD-PBE0": 13.5, "r²SCAN": 12.4, "PBEsol": 13.3}, "η_in_HSE06": 0.86}, {"nucleus": "¹⁷⁷Hf", "count": 1, "place_Å": "0.00 2.74 0.95", "from_the_nearest_atom_with_the_most_spin_Å": 3.64, "neighbours": "7 O at 2.05 to 2.24 Å", "spin_on_each_atom": {"HSE06": 0.165, "DD-PBE0": 0.164, "r²SCAN": 0.165, "PBEsol": 0.166}, "spin_in_its_sphere_in_HSE06": {"s": 0.002, "p": 0.006, "d": 0.063}, "isotropic_a_MHz": {"HSE06": 76.2, "DD-PBE0": 76.7, "r²SCAN": 76.5, "PBEsol": 81.8}, "axial_b_MHz": {"HSE06": 8.99, "DD-PBE0": 9.05, "r²SCAN": 8.82, "PBEsol": 9.34}, "principal_values_in_HSE06_MHz": [94.2, 69.0, 65.4], "axis_of_b_in_HSE06": "0.00 0.96 0.28"}, {"nucleus": "¹⁷O", "count": 1, "place_Å": "0.00 -1.80 0.69", "from_the_nearest_atom_with_the_most_spin_Å": 1.72, "neighbours": "1 Al at 1.72 Å and 2 Hf at 2.11 to 2.13 Å", "spin_on_each_atom": {"HSE06": 0.055, "DD-PBE0": 0.055, "r²SCAN": 0.056, "PBEsol": 0.056}, "spin_in_its_sphere_in_HSE06": {"s": 0.004, "p": 0.036}, "isotropic_a_MHz": {"HSE06": -35.2, "DD-PBE0": -35.5, "r²SCAN": -38.0, "PBEsol": -31.5}, "core's_part_of_a_in_HSE06_MHz": 5.8, "axial_b_MHz": {"HSE06": -8.23, "DD-PBE0": -8.26, "r²SCAN": -8.46, "PBEsol": -8.1}, "principal_values_in_HSE06_MHz": [-51.7, -27.2, -26.8], "axis_of_b_in_HSE06": "0.00 0.96 -0.27", "quadrupole_coupling_eQVzz/h_MHz": {"HSE06": -2.52, "DD-PBE0": -2.51, "r²SCAN": -2.43, "PBEsol": -2.31}, "η_in_HSE06": 0.93}, {"nucleus": "¹⁷⁷Hf", "count": 1, "place_Å": "0.00 -3.89 0.97", "from_the_nearest_atom_with_the_most_spin_Å": 3.63, "neighbours": "8 O at 2.11 to 2.28 Å", "spin_on_each_atom": {"HSE06": 0.007, "DD-PBE0": 0.007, "r²SCAN": 0.007, "PBEsol": 0.008}, "spin_in_its_sphere_in_HSE06": {"s": 0.001, "p": 0.001, "d": 0.006}, "isotropic_a_MHz": {"HSE06": 23.3, "DD-PBE0": 23.2, "r²SCAN": 23.7, "PBEsol": 25.6}, "axial_b_MHz": {"HSE06": 1.4, "DD-PBE0": 1.4, "r²SCAN": 1.39, "PBEsol": 1.57}, "principal_values_in_HSE06_MHz": [26.1, 21.9, 21.9], "axis_of_b_in_HSE06": "0.00 1.00 -0.01"}, {"nucleus": "¹⁷O", "count": 2, "place_Å": "1.26 -0.59 -1.70", "from_the_nearest_atom_with_the_most_spin_Å": 1.72, "neighbours": "1 Al at 1.72 Å and 2 Hf at 2.04 to 2.20 Å", "spin_on_each_atom": {"HSE06": 0.023, "DD-PBE0": 0.023, "r²SCAN": 0.023, "PBEsol": 0.023}, "spin_in_its_sphere_in_HSE06": {"s": 0.002, "p": 0.017}, "isotropic_a_MHz": {"HSE06": -14.5, "DD-PBE0": -14.6, "r²SCAN": -15.5, "PBEsol": -13.0}, "core's_part_of_a_in_HSE06_MHz": 2.76, "axial_b_MHz": {"HSE06": -3.78, "DD-PBE0": -3.8, "r²SCAN": -3.96, "PBEsol": -3.67}, "principal_values_in_HSE06_MHz": [-22.0, -10.8, -10.6], "axis_of_b_in_HSE06": "-0.29 0.53 0.79", "quadrupole_coupling_eQVzz/h_MHz": {"HSE06": 1.66, "DD-PBE0": 1.65, "r²SCAN": 1.44, "PBEsol": 1.44}, "η_in_HSE06": 0.03}, {"nucleus": "¹⁷⁷Hf", "count": 1, "place_Å": "0.00 -0.72 2.52", "from_the_nearest_atom_with_the_most_spin_Å": 3.05, "neighbours": "7 O at 2.06 to 2.21 Å", "spin_on_each_atom": {"HSE06": 0.089, "DD-PBE0": 0.088, "r²SCAN": 0.088, "PBEsol": 0.095}, "spin_in_its_sphere_in_HSE06": {"s": 0.001, "p": 0.002, "d": 0.046}, "isotropic_a_MHz": {"HSE06": 10.5, "DD-PBE0": 10.5, "r²SCAN": 8.2, "PBEsol": 14.6}, "axial_b_MHz": {"HSE06": 4.46, "DD-PBE0": 4.46, "r²SCAN": 4.31, "PBEsol": 5.01}, "principal_values_in_HSE06_MHz": [19.4, 6.83, 5.26], "axis_of_b_in_HSE06": "0.00 -0.52 0.85"}, {"nucleus": "²⁹Si", "count": 1, "place_Å": "0.00 2.62 3.90", "from_the_nearest_atom_with_the_most_spin_Å": 5.46, "neighbours": "4 O at 1.63 to 1.65 Å", "spin_on_each_atom": {"HSE06": 0.004, "DD-PBE0": 0.004, "r²SCAN": 0.004, "PBEsol": 0.004}, "spin_in_its_sphere_in_HSE06": {"s": 0.002, "p": 0.001, "d": 0.001}, "isotropic_a_MHz": {"HSE06": -17.6, "DD-PBE0": -17.5, "r²SCAN": -18.7, "PBEsol": -20.2}, "axial_b_MHz": {"HSE06": -0.7, "DD-PBE0": -0.71, "r²SCAN": -0.75, "PBEsol": -0.65}, "principal_values_in_HSE06_MHz": [-19.0, -17.0, -16.9], "axis_of_b_in_HSE06": "0.00 0.78 0.63"}, {"nucleus": "¹⁷O", "count": 1, "place_Å": "0.00 1.42 2.76", "from_the_nearest_atom_with_the_most_spin_Å": 3.85, "neighbours": "1 Si at 1.65 Å and 2 Hf at 2.15 to 2.24 Å", "spin_on_each_atom": {"HSE06": 0.052, "DD-PBE0": 0.053, "r²SCAN": 0.051, "PBEsol": 0.051}, "spin_in_its_sphere_in_HSE06": {"s": 0.001, "p": 0.006}, "isotropic_a_MHz": {"HSE06": -13.5, "DD-PBE0": -13.8, "r²SCAN": -16.6, "PBEsol": -11.1}, "core's_part_of_a_in_HSE06_MHz": 0.86, "axial_b_MHz": {"HSE06": -2.16, "DD-PBE0": -2.19, "r²SCAN": -2.43, "PBEsol": -1.96}, "principal_values_in_HSE06_MHz": [-17.8, -11.4, -11.2], "axis_of_b_in_HSE06": "0.00 0.40 0.91", "quadrupole_coupling_eQVzz/h_MHz": {"HSE06": 3.52, "DD-PBE0": 3.52, "r²SCAN": 3.31, "PBEsol": 3.23}, "η_in_HSE06": 0.97}], "agreement_between_methods": {"about": "Each is against HSE06. The overlap is 1 − Σ|s − s′|/Σ(|s| + |s′|) over all atoms, and is 1 where their spins are the same. The counts and the mean are over the shells above that have a principal value of 5 MHz or more in HSE06, and the mean is of the changes' sizes, in the principal value whose axis lies nearest to that of HSE06's largest. DD-PBE0 has nearly HSE06's share of exact exchange in this host, so their agreement is little test.", "DD-PBE0": {"overlap_of_the_atoms'_spins": 1.0, "shells_with_the_same_sign_of_a": "8 of 8", "same_strongest_shell": true, "mean_change_in_the_largest_principal_value_percent": 1}, "r²SCAN": {"overlap_of_the_atoms'_spins": 0.99, "shells_with_the_same_sign_of_a": "8 of 8", "same_strongest_shell": true, "mean_change_in_the_largest_principal_value_percent": 7}, "PBEsol": {"overlap_of_the_atoms'_spins": 0.97, "shells_with_the_same_sign_of_a": "8 of 8", "same_strongest_shell": true, "mean_change_in_the_largest_principal_value_percent": 11}}, "host_crystal": {"space_group": "I4_1/amd", "primitive_cell_Å": ["3.2906 3.2906 2.9854", "-3.2906 -3.2906 2.9854", "3.2906 -3.2906 -2.9854"], "supercell_matrix": [[3, 1, 1], [-1, 0, 2], [-2, -3, -2]], "nearest_image_Å": 13.7}, "run_times": ["a rough start in PBEsol or PBEsol+U, an HSE06 relaxation, and the couplings in HSE06 and then in the three other methods, in VASP (179 atoms): 5,486 s on 16 vCPUs (Intel Xeon)."]}